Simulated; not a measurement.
{"film": "amorphous In–Hf oxide (In:Hf = 5:1)", "defect": "one H in an oxygen vacancy", "series": "Single H atoms in oxygen vacancies in amorphous In–Hf oxide (In:Hf = 5:1), from site to site", "method": "Plane-wave PAW DFT in our DFT code, at the one k-point (¼, ¼, ¼) and at the film's own fixed lattice. r²SCAN found the structures, with the middle of a smooth cutoff at 330 eV in the searches and then at 540 eV. HSE06, DD-PBE0 and HISS are single points at those structures, at 510 eV. DD-PBE0 has 1/ε∞ = 0.243 of exact exchange, by the film's calculated ε∞, and HISS is a double range-separated hybrid. An even number of electrons was relaxed without spin, and then tested for a lower magnetic state in r²SCAN, but in the hybrids only at saddles with a narrow gap. \"HSE06, relaxed\" is no single point, but has each structure converged again in HSE06. At each charge DFT relaxed starting structures about the site, and for a full shell that stayed there a learned potential proposed more. The lowest form at the site was taken, which needn't be the lowest in the cell. Where hops were searched, it then settled, step by step, into any lower minimum that it reaches with its electrons kept, either over less than 0.2 eV or, if that minimum is no hop away, by a way no higher than its lowest hop. Values are for the settled form unless they say otherwise. Only forms with the H on metal were searched, and a hydroxyl beside trapped electrons may lie lower, as one did by 1.1 eV in r²SCAN in a cell of amorphous SnO₂. Further electrons count as the defect's if a metal within 4.2 Å of the H has a good share of them, so their trap may be a new bond beside it. Some starts at −1 moved metals, an O or the H by 1 to 3 Å to make room for one, and how fast such a form arises is unknown. The learned potential followed up only the first round of those starts, and only where that gave a new or lower form. A formation energy has the Fermi level at the conduction edge, counts O from ½O₂ and H from ½H₂ at rest, and has Kumagai and Oba's correction for a charge's images. A level (q/q′) is the Fermi level at which those charges tie. Levels are counted from the same method's conduction edge in the perfect cell, with its atoms at rest, so a negative one is in the gap and a positive one in the band. That edge is at Γ, from a 2×2×2 mesh. Electrons that spread over more than a quarter of the atoms are the band's, and give no value. Atoms' shares and charges, lengths and harmonic wavenumbers are r²SCAN's. A free energy adds the ideal gas and three modes for each atom that comes or goes, and no other change in the film's vibrations or edges. To see whether the glass itself had relaxed, each full shell's form was undone, with any missing O put back in the best of up to 25 holes. A form one hop away wasn't, and may include such a gain. It's the end of one of the lowest few hops, and others may end lower. A metal counts as bonded to O and to H within 2.65 and 2.45 Å for In and 2.75 and 2.45 Å for Hf. A bond to O is broken or made if it passes that by 0.15 Å on both sides. Coordinates are in Å from the O, the vacant site, the H or the middle of two H.", "film's_making": "The film is modelled by 6 cubic and periodic cells of 155 atoms, with no surface and no hydrogen of their own. They're fully oxidised (In at +3, Hf at +4), so no cation dopes them, and they have no carriers. A learned potential cooled each from a melt, at 30 K/ps from 1,900 to 700 K, at no pressure. Its cations began mixed at random, and cells so small can't show whether they would separate. 5 more of this film's cells were dropped for beginning to crystallise. r²SCAN relaxed the cells to zero pressure, though a cube keeps a shear stress, mostly of 1 to 2 GPa, and aged them: it put a vacancy (neutral, and +2) or a proton at each O, or a hydride beside each metal atom, relaxed, undid that and relaxed again, and kept forms that were over 0.04 eV lower with no O–O or metal–metal bond. A wider search can still find lower ones. A sputtered or ALD film isn't made so, and its structure may differ.", "known_errors": "A random sample of defects was repeated, across some tens of amorphous oxides of In or Sn with various other cations. At the same structures, 34 r²SCAN levels differed in VASP by 0.03 eV, and 70 formation energies by 0.05 (root mean squares; 2 and 4% of the gap). From each method's conduction edge, 136 levels lay on average 0.53 eV higher in r²SCAN than in the RPA with G₀W₀'s edge, and 0.38 higher in HSE06 (20 and 14% of G₀W₀'s gap). DD-PBE0's and HISS's differed from the RPA's by 2 and 4% of it (root mean squares), though their gaps are 19 and 23% wider. None of those was a one-electron level, or that of a hydroxyl's own search. The following tests are of the same methods in amorphous In–Ga–Zn oxides, and not in this film. At 34 sites r²SCAN's search was repeated with twice the effort and another seed. Of their 60 forms, 49 kept their energy within 0.05 eV. Seven came out lower, by up to 0.4 eV (about 30% of r²SCAN's gap), and four higher, by up to 0.75. Forms in five compositions were relaxed again in cells eight times as large, in r²SCAN at the lower cutoff and with no new search. Some bare vacancies then gave their electrons to the band, and fell by 0.4 to 1.5 eV (30% of r²SCAN's gap or more), so the small cell can hold forms that a film wouldn't. They were all three neutral ones whose filled level lay within 0.3 eV of the conduction edge, three of 13 from there to 0.7, and seven of nine at +1 within 0.6, but none of 13 deeper forms. With electrons kept at the defect, 39 levels moved by 0.05 eV (root mean square; 4% of that gap), and 81 formation energies by 0.06, but 20 others, in which more than five atoms move over 0.5 Å, by 0.18 (15%). Those tests were made before starts that rearrange the film were added at −1. With about twice the starts, that form's energy then stayed within 0.05 eV at 11 of 16 sites, fell at two, by up to 0.7 eV (about half of r²SCAN's gap), and rose at three, by up to 0.5. In cells eight times as large, 20 forms with two electrons trapped beside one H were relaxed again too. Five of the nine whose filled level lay over r²SCAN's conduction edge or within 0.3 eV of it gave them to the band, but none of 11 deeper ones. With their electrons kept, their levels moved by 0.05 eV (root mean square; 3% of r²SCAN's gap).", "lab_check": "Nothing that this method gives for defects in this film has been checked against measurements. Against six measured amorphous oxides with Sn or Mg, HSE06's gaps were on average 31% too narrow, and HISS's and DD-PBE0's 12 and 15% off (root mean squares). What follows is of the same method in oxides of In, Ga and Zn alone. We found no measured thermodynamic level or formation energy of this defect in an amorphous film, so those and their trends with composition are unchecked. In crystalline ZnO, r²SCAN makes H on an O site a shallow donor, as is observed. Five of hydrogen's harmonic wavenumbers in crystalline ZnO and In₂O₃ were 5.3% from measured ones in r²SCAN (root mean square, with the stretches' anharmonicity taken out), which just misses our bar of 5%. This defect's two were 8% low and 5% high. HSE06's gap of amorphous InGaZnO₄ is 21% under measured ones, and DD-PBE0's and HISS's are 8 to 9% over.", "cell": {"atoms": "In50 Hf10 O95", "side_Å": 12.59, "film's_density_g/cm³": 7.47}, "site": "cell 5, site 150 (In3Hf), an O that was chosen at random, apart from its cell's others", "that_O_in_the_perfect_film": {"its_metals_(and_how_many_O_each_has)": "In at 2.14 Å (6 O), Hf at 2.16 Å (6 O), In at 2.21 Å (6 O), In at 2.23 Å (6 O)", "Bader_charge_e": -1.33, "electron's_potential_energy_over_the_mean_at_O_eV": -0.07, "atoms_within_3.5_Å_xyz": "O 0.00 0.00 0.00; In -0.20 -0.72 -2.01; Hf 0.77 1.98 -0.38; In -2.02 -0.56 0.71; In 1.27 -1.12 1.45; O 2.16 0.82 0.91; O -2.30 -0.22 -1.39; O -0.76 -1.89 1.81; O 0.68 1.37 -2.30; O 0.21 0.45 3.14; O -0.91 -2.71 -1.42; O -2.52 1.45 1.36; O -0.82 3.17 -0.71"}, "cell's_gap_eV": {"r²SCAN": 1.55, "HSE06": 2.49, "DD-PBE0": 3.13, "HISS": 3.42, "HSE06, relaxed": 2.54}, "calculated_static_permittivity_in_the_correction": 18.2, "charges": [{"charge": "+1", "starting_structures": "28", "hydrogen_is": "H on metal", "hydrogen": [{"nearest_O_Å": 2.351, "its_metals": "In at 1.95 Å (5 O), Hf at 2.23 Å (5 O), In at 2.29 Å (5 O)", "Bader_charge_e": -0.55}], "from_the_chosen_site_Å": 0.18, "film's_change": {"furthest_move": "In by 0.30 Å"}, "atoms_within_3.5_Å_xyz": "H 0.00 0.00 0.00; In -0.15 -0.71 -1.81; Hf 0.86 2.04 -0.25; In -2.01 -0.58 0.91; O 2.02 0.68 0.98; O -2.21 -0.16 -1.15; O 0.73 1.36 -2.12; O -0.58 -1.80 1.87; In 1.51 -1.27 1.81; O -0.87 -2.70 -1.25; O -2.40 1.43 1.54; O -0.77 3.17 -0.56; O 0.28 0.41 3.38; O 1.80 -1.32 -2.59", "H's_wavenumbers_cm⁻¹": [1237, 998, 661], "formation_energy_eV": {"r²SCAN": 3.4, "HSE06": 3.32, "DD-PBE0": 3.61, "HISS": 3.93}, "of_which_the_images'_correction_in_r²SCAN_eV": 0.07, "to_add_for_a_free_energy_eV": {"for its O, against 0.2 bar of O₂": {"100 °C": -0.39}, "for its H, against 0.05 bar of H₂": {"100 °C": 0.3, "250 °C": 0.42}, "note": "Those two gases can't be in equilibrium together. In H₂, water sets a far lower potential for O, which wasn't calculated."}}, {"charge": "0", "starting_structures": "4, of which 4 gave electrons to the conduction band", "no_form": "r²SCAN found none here, and the hybrids weren't tried."}, {"charge": "−1", "starting_structures": "68, of which 54 gave electrons to the conduction band, 3 went to another place or bonding and 4 trapped their charge elsewhere in the film", "hydrogen_is": "H on metal", "hydrogen": [{"nearest_O_Å": 2.474, "its_metals": "In at 1.97 Å (5 O), Hf at 1.99 Å (5 O)", "Bader_charge_e": -0.59}], "trapped_electrons": {"of_the_highest_filled_level": "In with 5 O has 18% (and gains 0.56 e), In with 4 O has 16% (and gains 0.51 e)", "closest_of_those_metals": "In–In at 3.14 Å, against 3.78 in the perfect film"}, "from_the_chosen_site_Å": 1.23, "film's_change": {"furthest_move": "In by 0.51 Å", "move_over_0.5_Å": "1 In", "bonds_broken": "1 In–O and 1 Hf–O"}, "atoms_within_3.5_Å_xyz": "H 0.00 0.00 0.00; In -1.56 -1.21 0.04; Hf 1.24 1.21 -0.98; O -2.23 0.75 0.78; O 2.51 -0.12 0.20; O -1.58 -0.96 -2.04; O -0.28 -2.53 1.06; O -0.31 2.41 -1.31; O 1.28 2.34 0.94; In 1.74 -2.22 0.32; O 0.65 -0.17 2.79; In -1.24 0.87 2.65; In 0.58 -1.65 -2.54; O 1.16 0.52 -2.84; In 2.29 0.88 2.12; In -2.24 2.44 -0.50", "H's_wavenumbers_cm⁻¹": [1512, 851, 690], "trapped_electrons'_Kohn–Sham_level_eV": {"r²SCAN": 0.16, "HSE06": -0.23, "DD-PBE0": -0.84, "HISS": -0.62, "HSE06, relaxed": -0.5}, "formation_energy_eV": {"r²SCAN": 5.37, "HSE06": 4.93, "DD-PBE0": 4.66, "HISS": 4.95, "HSE06, relaxed": 4.87}, "of_which_the_images'_correction_in_r²SCAN_eV": 0.07, "to_add_for_a_free_energy_eV": {"for its O, against 0.2 bar of O₂": {"100 °C": -0.39}, "for its H, against 0.05 bar of H₂": {"100 °C": 0.3}, "note": "Those two gases can't be in equilibrium together. In H₂, water sets a far lower potential for O, which wasn't calculated."}}], "level_(+1/−1)_from_the_conduction_edge_eV": {"r²SCAN": 0.98, "HSE06": 0.8, "DD-PBE0": 0.52, "HISS": 0.51}, "stable_charge_at_the_conduction_edge,_before_any_hop": {"r²SCAN": "+1", "HSE06": "+1", "DD-PBE0": "+1", "HISS": "+1"}, "those_methods_agree_on_it": true, "formation_energy_of_this_site's_vacancy_with_no_H,_before_any_settling_elsewhere,_by_charge_eV": {"+2": {"r²SCAN": 2.96, "HSE06": 3.01, "DD-PBE0": 3.59, "HISS": 4.06, "HSE06, relaxed": 3.04}}, "energy_of_filling_it_from_H₂,_for_each_H,_with_electrons_at_the_conduction_edge_eV": {"from charge +2 to +1": {"r²SCAN": 0.45, "HSE06": 0.31, "DD-PBE0": 0.02, "HISS": -0.13}}, "notes": ["At charge +1, relaxing in HSE06 led to another structure, with a move of 0.6 Å, so that has no value.", "At charge −1, in r²SCAN and HSE06, the highest filled level lies over the conduction edge or within 0.3 eV of it, so in a larger cell the band may take its electrons."], "note_on_the_runs": "A run of rough relaxations has up to four, with the time of all and the steps of the longest.", "run_times": ["rough r²SCAN relaxations of a search, in our DFT code, 33 runs (155 atoms): 88 to 2,580 s each on 4 vCPUs (AMD EPYC, Intel Xeon).", "relaxations with a learned potential, and not DFT, 2 runs (155 atoms): 6 to 10 s each on one shared H100.", "r²SCAN relaxation and single point, in our DFT code, 3 runs (155 atoms): 464 to 669 s each on 8 vCPUs (Intel Xeon).", "single points in HSE06, DD-PBE0, HISS, with the search for lower states, in our DFT code, 2 runs (155 atoms): 42 to 46 s each on one H100.", "HSE06 relaxation and single point, in our DFT code, 2 runs (155 atoms): 23 to 25 s each on one H100.", "r²SCAN force constants by finite differences, in our DFT code, 3 runs (155 atoms): 204 to 689 s each on 8 vCPUs (AMD EPYC, Intel Xeon).", "single points in HSE06, DD-PBE0, HISS, with the search for lower states, in our DFT code (155 atoms): 854 s on 16 vCPUs (AMD EPYC).", "HSE06 relaxation and single point, in our DFT code (155 atoms): 544 s on 16 vCPUs (Intel Xeon).", "the molecule O₂ in each method, in our DFT code (2 atoms): 53 s on one H200.", "the molecule H₂ in each method, in our DFT code (2 atoms): 69 s on one H200.", "single points in r²SCAN, HSE06, DD-PBE0, HISS, with the search for lower states, in our DFT code (155 atoms): 121 s on one H100.", "single points in HSE06, with the search for lower states, in our DFT code (155 atoms): 42 s on one H100."]}